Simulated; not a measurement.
{"step": "Al(N(CH3)2)Cl2* → Al(N(CH3)2)Cl* + Cl*", "face": "θ-CuAl₂(101)", "about": "Part of a network of reactions for the thermal atomic layer deposition of CuAl2 on itself. The slab was cut from the crystal at rev-vdW-DF2's lattice (a = 6.044, c = 4.870 Å), and is 6.3 Å thick, with its lowest 42% of atoms held and Al and Cu outermost. In rev-vdW-DF2 its surface energy is 20% above that of the lowest face that was tried, (001), at chemical potentials midway between those of the film's equilibria with its two neighbouring solids. In rev-vdW-DF2's tests of this slab with Cl, CO and an adatom, a finer k-mesh than the energies' moved an energy of adsorption by up to 0.03 eV (2.5%), a wider cell (where the site was the same) by 0.01 eV (1.1%), and more held layers by 0.11 eV (10.4%), where the percentages are of those energies' mean size. By rev-vdW-DF2's static energies this ending would take up more Al even at the film's Al-poor limit, so a lone fragment here binds to a face that would probably be partly covered. The film is taken to be this form of the crystal, though it may grow in another, or be amorphous.", "method": "Plane-wave PAW DFT in our DFT code. rev-vdW-DF2 made the structures and vibrations, from starts that learned potentials proposed, and r²SCAN+rVV10, optB88-vdW and RPBE are single points on those structures. optB88-vdW is close kin to rev-vdW-DF2, so their agreement shows little, and RPBE has no dispersion, so it binds large fragments too weakly. A star marks what is adsorbed. Each fragment is alone in its cell on a clean face, where a film that grows is crowded and rough. Energies are electronic, with no zero-point energy unless they say so. The slab is Al48Cu24, with its lowest 30 atoms held, in a cell of 1.41 nm² by 22.5 Å, with a dipole correction. Its k-mesh is 2×2 shifted for structures and 3×3 shifted for energies, which are extrapolated from a Gaussian smearing of 0.2 eV. Each energy had a search for lower electronic states. rev-vdW-DF2's also tested for a magnet, and the other methods have spin only where it found one. Wavenumbers are with the slab held still, so by the reduced mass the stretch of a bond to one of its atoms is too low, by up to about half where that atom is much the lighter. Reactants and products are each at their lowest found, and apart, from runs that aren't among those timed here. Free molecules and solids were relaxed in rev-vdW-DF2 too, in cells and meshes of their own, and each method has one cutoff for them and the slab. Atoms count as bonded within 1.22 times the sum of their covalent radii plus 0.1 Å, and hollows of different stacking aren't told apart.", "search": "The learned potential PET-MAD began 18 scans and 40 guesses with the bonds half made, and refined the lowest, which it also tried at 24 other places. Another learned potential climbed from 32 copies of the lowest tops. DFT tried 3 of the lowest paths, and a lower one may exist. Moves between sites and conformers are taken to be faster than the step. One calculator jumped between all these structures, which is the likely cause of any warning on its trajectory's energy.", "known_errors": ["Against 15 barriers of small molecules on Ru, Rh, Ir and NiAl, derived from measurements (three are those of functionals that match molecular beams, one of them RPBE), the mean absolute error was 0.41 eV (46% of the mean size) in rev-vdW-DF2, 0.50 (55%) in r²SCAN+rVV10, 0.35 (39%) in optB88-vdW and 0.16 (18%) in RPBE. On average rev-vdW-DF2 put the 7 from the gas 0.56 eV (77%) too low, the 5 splittings on the surface 0.29 eV (31%) too low and the 3 recombinations 0.28 eV (22%) too high. In rev-vdW-DF2, 29 differences between them of over 0.2 eV (0.87 on average) were 58% off, and 86% had the right sign. So rev-vdW-DF2 missed our pass mark (0.2 eV and 25%, with differences under 50% off and 85% right in sign). RPBE met it. Trends between faces are barely tested. No measured case had a halogen, a precursor or a large ligand, or was on Mo or a silicide.", "In all 26 whole reactions that were checked against tabulated enthalpies (of metal halides, carbonyls and RuO₄), all four methods put the way from the gaseous precursor to the film too far uphill, by a mean 1.6 to 1.9 eV a molecule (47% to 57% of the mean size). Their spread doesn't show this error, and how it's shared among the steps is unknown.", "A random 162 steps were searched again on PET-MAD alone, about three times as hard and from another seed. In rev-vdW-DF2 its top was over 0.1 eV lower (about 14% of a typical barrier) in 24, and that much higher in 11. Only 10 of the lower ones were converged saddles that lead to the products, and those were at most 0.5 eV lower.", "As a test of the program alone, VASP made r²SCAN+rVV10 single points on the same structures for 1099 steps of smaller fragments without spin. Its barriers differed from our DFT code's by a mean 0.004 eV (0.6% of their mean size), and by at most 0.03."], "outcome": "The top is a saddle that was converged on DFT's forces, with a negative curvature along its mode. DFT relaxations from its two sides gave the structures before and after it. Those could stop at 0.05 eV/Å, so either may be a shelf and no true minimum.", "top_above_the_reactants_eV": {"rev-vdW-DF2": 0.42, "r²SCAN+rVV10": 0.38, "optB88-vdW": 0.45, "RPBE": 0.43, "range": "0.07 eV, 17% of their mean size (0.07 eV without RPBE)"}, "top_above_the_free_molecule_eV": {"rev-vdW-DF2": -1.7, "r²SCAN+rVV10": -2.03, "optB88-vdW": -1.75, "RPBE": -0.52, "range": "1.51 eV, 101% of their mean size (0.33 eV without RPBE)", "signs": "agree"}, "reaction_energy_eV": {"rev-vdW-DF2": 0.15, "r²SCAN+rVV10": 0.1, "optB88-vdW": 0.24, "RPBE": 0.1, "range": "0.14 eV, 95% of their mean size (0.14 eV without RPBE)", "signs": "agree"}, "rates": {"about": "By transition-state theory, at kT/h over the highest in free energy of the top and the two sides, with no tunnelling, diffusion or count of equivalent paths. Where two fragments meet, a constant is per site, and is to be multiplied by both coverages. The adsorbate's atoms vibrate harmonically on a rigid slab, with imaginary modes and those under 50 cm⁻¹ raised to that, which understates the entropy of what is loosely bound.", "°C": [200, 300, 400], "forward": {"rev-vdW-DF2_zero_point_change_to_the_top_eV": -0.01, "rev-vdW-DF2_prefactor_over_the_top_at_300_°C_per_s": "2.7e+12", "log10_rate_constant_per_s": {"rev-vdW-DF2": [8.1, 8.9, 9.4], "r²SCAN+rVV10": [8.5, 9.2, 9.7], "optB88-vdW": [7.7, 8.6, 9.2], "RPBE": [8.0, 8.8, 9.3], "range": [0.8, 0.6, 0.5], "range_without_RPBE": [0.8, 0.6, 0.5]}}, "backward": {"rev-vdW-DF2_zero_point_change_to_the_top_eV": 0.0, "rev-vdW-DF2_prefactor_over_the_top_at_300_°C_per_s": "3.0e+12", "log10_rate_constant_per_s": {"rev-vdW-DF2": [9.7, 10.2, 10.5], "r²SCAN+rVV10": [9.5, 10.0, 10.4], "optB88-vdW": [10.2, 10.6, 10.9], "RPBE": [8.9, 9.5, 10.0], "range": [1.3, 1.1, 0.9], "range_without_RPBE": [0.7, 0.6, 0.5]}}, "from_the_gas": {"about": "Of an ideal gas that is trapped at every collision, and then either leaves or takes this step, on 15 sites a nm².", "collisions_per_site_and_s_at_10_Pa": [6800.0, 6200.0, 5700.0], "log10_chance_per_collision": {"rev-vdW-DF2": [0.0, 0.0, 0.0], "r²SCAN+rVV10": [0.0, 0.0, 0.0], "optB88-vdW": [0.0, 0.0, 0.0], "RPBE": [-0.6, -1.3, -1.8], "range": [0.6, 1.3, 1.8], "range_without_RPBE": [0.0, 0.0, 0.0]}}}, "in_rev-vdW-DF2": {"apart": {"Al(N(CH3)2)Cl2*": "Al to 1 Al and 1 Cu; N to 1 Al", "Al(N(CH3)2)Cl*": "Al to 1 Al and 1 Cu; N to 1 Al", "Cl*": "Cl to 1 Al and 1 Cu"}, "along_the_path": {"before": {"eV_against_the_top_on_the_structures_mesh": -0.41, "parting_Al1–Cl12_Å": 2.17, "bonded": "Al to 1 Al and 1 Cu; N to 1 Al"}, "top": {"eV_against_the_top_on_the_structures_mesh": 0.0, "parting_Al1–Cl12_Å": 3.03, "bonded": "Al to 2 Al and 1 Cu; N to 1 Al; Cl to 1 Al"}, "after": {"eV_against_the_top_on_the_structures_mesh": -0.18, "parting_Al1–Cl12_Å": 4.57, "bonded": "Al to 2 Al and 1 Cu; N to 1 Al; Cl to 1 Al and 1 Cu"}}, "at_the_top": {"bonds_to_the_slab_Å": {"Al1–Cu(s)": [2.48], "Al1–Al(s)": [2.75, 2.86], "N6–Al(s)": [2.0], "Cl12–Al(s)": [2.24]}, "own_bonds_Å": {"Al1–N6": 1.97, "C2–N6": 1.48, "N6–C7": 1.5, "Al1–Cl11": 2.13}, "bader_charge_e": -0.9, "bader_charges_e": {"Al1": 1.58, "C2": 0.29, "N6": -1.51, "C7": 0.26, "Cl11": -0.81, "Cl12": -0.81}, "work_function_eV": {"clean": 4.6, "with_it": 4.55}, "d_band_centre_of_the_bonded_atoms_when_clean_eV": -3.3, "largest_move_of_a_slab_atom_Å": 0.16, "wavenumbers_cm-1": "81i 42 53 64 85 110 129 168 184 194 243 257 266 295 335 449 484 522 861 1004 1076 1080 1139 1202 1385 1412 1422 1434 1441 1452 2915 2916 2980 2987 3001 3018", "structure_Å": "Al1 0.00 0.00 1.64; C2 1.68 -2.35 2.47; H3 1.79 -1.94 3.48; H4 2.51 -1.99 1.85; H5 1.72 -3.45 2.52; N6 0.38 -1.92 1.89; C7 -0.72 -2.50 2.74; H8 -1.70 -2.16 2.38; H9 -0.69 -3.60 2.69; H10 -0.59 -2.17 3.78; Cl11 -0.42 0.92 3.51; Cl12 2.92 0.73 2.01; Al(s) 0.42 1.25 -0.77; Cu(s) -1.52 -0.33 -0.29; Al(s) 0.02 -2.31 -0.03; Al(s) 3.00 1.70 -0.01"}}, "notes": ["No barrier was sought between the gas and its adsorbed state."], "run_times": ["a search for a fragment's poses with the learned potential PET-MAD (84 atoms): 935 s on 16 vCPUs (Intel Xeon).", "a search for a step's saddles with the learned potential PET-MAD (84 atoms): 398 s on 16 vCPUs (Intel Xeon).", "rev-vdW-DF2 search for a saddle and its ends in our DFT code, with the learned potential PET-MAD choosing the steps (84 atoms): 573 s on 16 vCPUs (AMD EPYC).", "rev-vdW-DF2 relaxation of a slab in our DFT code (72 atoms): 53 s on 16 vCPUs (Intel Xeon).", "rev-vdW-DF2 single point on a slab in our DFT code, with a search for lower electronic states, 3 runs (72 to 84 atoms): 18 to 301 s each on 16 vCPUs (AMD EPYC, Intel Xeon).", "r²SCAN+rVV10 single point on a slab in our DFT code, with a search for lower electronic states, 2 runs (72 to 84 atoms): 131 to 152 s each on 16 vCPUs (AMD EPYC, Intel Xeon).", "optB88-vdW single point on a slab in our DFT code, with a search for lower electronic states, 2 runs (72 to 84 atoms): 28 to 107 s each on 16 vCPUs (AMD EPYC, Intel Xeon).", "RPBE single point on a slab in our DFT code, with a search for lower electronic states, 2 runs (72 to 84 atoms): 21 to 179 s each on 16 vCPUs (AMD EPYC, Intel Xeon).", "searches for saddles and their ends with a learned potential, and not DFT (84 atoms): 24 s on one shared H100.", "rev-vdW-DF2 force constants of an adsorbate by finite differences in our DFT code, 2 runs (84 atoms): 860 to 879 s each on 16 vCPUs (Intel Xeon)."]}